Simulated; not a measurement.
{"formula": "Bi4Te3Se3", "space_group": "R3m", "property": "shifts of the vibrations at Γ with pressure", "method": {"name": "harmonic modes at Γ, from force constants by displacements in r²SCAN+rVV10, in cells with 2% less and more volume, with the shape and atoms relaxed", "program": "The DFT code, with our own scripts for the modes and their slopes", "known_error": "In our tests on 14 insulators without moments, half of 62 measured slopes, all under 10 cm⁻¹ per GPa, were met within 0.4, and nine in ten within 1.1."}, "notes": ["A Grüneisen parameter is −d ln ν/d ln V, and a slope is that times the frequency over the bulk modulus, both at zero pressure and 0 K.", "Under 50 cm⁻¹ neither a Grüneisen parameter nor a slope counts as a value, since a small error in the forces can change them much.", "In our tests, two codes' Grüneisen parameters differed by up to 0.15 for lines above 170 cm⁻¹, and mostly by up to 0.4 for those from 90 to 150, and none under 90 was compared. For a line near 90 cm⁻¹ that pressure softens fast, they were −5.9 and −4.4.", "Polar modes are taken at their transverse frequencies.", "The vibrations are calculated without spin–orbit coupling, which can shift them with such heavy atoms.", "The remaining notes are on the crystal's structure and ground state.", "The ground state's two gaps alone don't show whether spin–orbit coupling has inverted the bands.", "Without spin–orbit coupling, the gap in r²SCAN+rVV10 of a compound of Pb, Bi or Po can be far wider than the real one, as it is in PbTe and Bi₂Te₃.", "With spin–orbit coupling a gap in r²SCAN+rVV10 is usually too narrow, unless the bands are inverted, so it needn't be nearer the real one than the gap without."], "caution": "Some of these results are doubtful; see the notes after them.", "values": {"highest_mode_slope_cm-1_per_GPa": 2.9, "highest_mode_gruneisen_parameter": 0.5, "least_gruneisen_parameter_of_modes_from_50_cm-1": 0.2, "modes": [{"frequency_cm-1": 15, "symmetry": "E", "allowed_in": "Raman and infrared", "gruneisen_parameter": null, "slope_cm-1_per_GPa": null, "kinetic_energy_and_motion": "Bi 66%, Te 22%"}, {"frequency_cm-1": 24, "symmetry": "A1", "allowed_in": "Raman and infrared", "gruneisen_parameter": null, "slope_cm-1_per_GPa": null, "kinetic_energy_and_motion": "Bi 59%, Te 24%, Se 17%"}, {"frequency_cm-1": 36, "symmetry": "E", "allowed_in": "Raman and infrared", "gruneisen_parameter": null, "slope_cm-1_per_GPa": null, "kinetic_energy_and_motion": "Bi 73%, Te 24%"}, {"frequency_cm-1": 38, "symmetry": "E", "allowed_in": "Raman and infrared", "gruneisen_parameter": null, "slope_cm-1_per_GPa": null, "kinetic_energy_and_motion": "Bi 77%, Te 19%"}, {"frequency_cm-1": 58, "symmetry": "A1", "allowed_in": "Raman and infrared", "gruneisen_parameter": 0.6, "slope_cm-1_per_GPa": 1.2, "kinetic_energy_and_motion": "Bi 55%, Te 41%"}, {"frequency_cm-1": 65, "symmetry": "A1", "allowed_in": "Raman and infrared", "gruneisen_parameter": 1.6, "slope_cm-1_per_GPa": 3.6, "kinetic_energy_and_motion": "Bi 60%, Te 28%"}, {"frequency_cm-1": 74, "symmetry": "E", "allowed_in": "Raman and infrared", "gruneisen_parameter": 1.9, "slope_cm-1_per_GPa": 5.0, "kinetic_energy_and_motion": "Se 49%, Bi 38%; stretches Bi–Se"}, {"frequency_cm-1": 86, "symmetry": "E", "allowed_in": "Raman and infrared", "gruneisen_parameter": 2.7, "slope_cm-1_per_GPa": 8.1, "kinetic_energy_and_motion": "Se 44%, Bi 32%, Te 23%; stretches Bi–Se"}, {"frequency_cm-1": 111, "symmetry": "E", "allowed_in": "Raman and infrared", "gruneisen_parameter": 0.6, "slope_cm-1_per_GPa": 2.1, "kinetic_energy_and_motion": "Te 69%, Bi 28%; stretches Bi–Te"}, {"frequency_cm-1": 115, "symmetry": "E", "allowed_in": "Raman and infrared", "gruneisen_parameter": 0.8, "slope_cm-1_per_GPa": 3.0, "kinetic_energy_and_motion": "Te 61%, Bi 21%, Se 18%; stretches Bi–Te"}, {"frequency_cm-1": 120, "symmetry": "E", "allowed_in": "Raman and infrared", "gruneisen_parameter": 0.6, "slope_cm-1_per_GPa": 2.3, "kinetic_energy_and_motion": "Se 56%, Te 41%"}, {"frequency_cm-1": 134, "symmetry": "E", "allowed_in": "Raman and infrared", "gruneisen_parameter": 0.8, "slope_cm-1_per_GPa": 3.5, "kinetic_energy_and_motion": "Se 93%; stretches Bi–Se"}, {"frequency_cm-1": 137, "symmetry": "A1", "allowed_in": "Raman and infrared", "gruneisen_parameter": 0.3, "slope_cm-1_per_GPa": 1.3, "kinetic_energy_and_motion": "Se 79%, Te 18%; stretches Bi–Se"}, {"frequency_cm-1": 143, "symmetry": "A1", "allowed_in": "Raman and infrared", "gruneisen_parameter": 0.5, "slope_cm-1_per_GPa": 2.2, "kinetic_energy_and_motion": "Se 49%, Te 39%; stretches Bi–Se and Bi–Te"}, {"frequency_cm-1": 150, "symmetry": "A1", "allowed_in": "Raman and infrared", "gruneisen_parameter": 0.2, "slope_cm-1_per_GPa": 1.2, "kinetic_energy_and_motion": "Te 44%, Bi 38%, Se 18%; stretches Bi–Te"}, {"frequency_cm-1": 158, "symmetry": "A1", "allowed_in": "Raman and infrared", "gruneisen_parameter": 0.4, "slope_cm-1_per_GPa": 2.4, "kinetic_energy_and_motion": "Te 54%, Bi 46%; stretches Bi–Te"}, {"frequency_cm-1": 163, "symmetry": "A1", "allowed_in": "Raman and infrared", "gruneisen_parameter": 0.5, "slope_cm-1_per_GPa": 2.9, "kinetic_energy_and_motion": "Se 42%, Bi 36%, Te 22%; stretches Bi–Se"}, {"frequency_cm-1": 166, "symmetry": "A1", "allowed_in": "Raman and infrared", "gruneisen_parameter": 0.5, "slope_cm-1_per_GPa": 2.9, "kinetic_energy_and_motion": "Se 61%, Bi 34%; stretches Bi–Se"}], "bulk_modulus_GPa": 29, "percent_change_of_axes_for_1_percent_of_volume": {"a": 0.16, "c": 0.68}}, "structure": {"cell": {"a": 4.264, "c": 60.932}, "sites": [["Bi", "3a", 0, 0, 0], ["Bi", "3a", 0, 0, 0.1012], ["Bi", "3a", 0, 0, 0.4961], ["Bi", "3a", 0, 0, 0.6054], ["Te", "3a", 0, 0, 0.1919], ["Te", "3a", 0, 0, 0.6957], ["Te", "3a", 0, 0, 0.9095], ["Se", "3a", 0, 0, 0.3024], ["Se", "3a", 0, 0, 0.4101], ["Se", "3a", 0, 0, 0.7985]], "relaxed_in": "r²SCAN+rVV10", "starting_structure": "a calculated one from the Materials Project"}, "ground_state": {"method": "r²SCAN+rVV10", "program": "dft", "energy_above_hull_meV_per_atom": 1, "magnetic_order": "none"}, "notes_on_the_results": {"notes": ["The lowest frequency is too near zero to tell whether the crystal would distort, since for such a vibration a real one under 20 cm⁻¹ can't be told from an imaginary one.", "A separate calculation of its harmonic spectrum, by frozen waves, found no imaginary mode at its own wavevectors."]}, "run_times": {"this_property": ["r²SCAN+rVV10 relaxation in a fixed cell, 5 runs (10 atoms, 169 k-points): from 13 s (3 steps) to 25 s (5 steps) on 16 vCPUs (AMD EPYC), summing to 90 s.", "r²SCAN+rVV10 finite-difference Γ-point phonons with their ground state, 4 runs (10 atoms): from 2.4 min (169 k-points) to 5.8 min (484 k-points) on 16 vCPUs (AMD EPYC), summing to 19 min.", "Together these used 5.5 vCPU-hours."]}}